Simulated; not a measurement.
{"formula": "C10H14Cu2N4O8", "space_group": "P-1", "property": "band gap", "method": {"name": "HSE06, without phonons or spin–orbit coupling", "program": "dft", "known_error": "In our tests on nine magnetic oxides of copper, HSE06's gap was always wider than the measured one, by 1.4 eV on average."}, "notes": ["The least direct gap is taken within one spin.", "Excitations within a partly filled d shell can absorb light far below this gap.", "Coordinates of k are in the reciprocal axes of the conventional cell.", "The remaining notes are on the crystal's structure and ground state.", "r²SCAN binds monovalent Cu in oxides too weakly against divalent Cu and the metal, by about 0.1 eV for each Cu atom in our test against measurement. So it makes Cu₂O unstable against CuO and Cu, though the real one is stable.", "r²SCAN+rVV10 can choose the wrong magnetic order, or give one to a crystal that really has none."], "caution": "The crystal's structure or ground state is in some doubt; see the notes after the results.", "values": {"band_gap_eV": 4.09, "gap_type": "between opposite spins", "valence_top_at": "zone-boundary point k = (0, 0.5, −0.5)", "conduction_bottom_at": "zone-boundary point k = (0, 0, 0.5)", "least_direct_gap_eV": 4.13, "least_direct_gap_at": "zone-boundary point k = (0, 0, 0.5)", "sizes_of_the_largest_moments_within_atomic_spheres_μB": {"Cu": 0.76}}, "structure": {"cell": {"a": 6.816, "b": 10.315, "c": 10.348, "alpha": 105.72, "beta": 96.19, "gamma": 100.6}, "sites": [["Cu", "1a", 0, 0, 0], ["Cu", "1g", 0, 0.5, 0.5], ["Cu", "2i", 0.0674, 0.3179, 0.1863], ["C", "2i", 0.1509, 0.7264, 0.3828], ["C", "2i", 0.1669, 0.6124, 0.1761], ["C", "2i", 0.2103, 0.2348, 0.9233], ["C", "2i", 0.2188, 0.025, 0.6553], ["C", "2i", 0.2806, 0.2772, 0.8055], ["C", "2i", 0.2802, 0.1785, 0.6814], ["C", "2i", 0.3432, 0.4173, 0.8169], ["C", "2i", 0.3441, 0.2218, 0.5733], ["C", "2i", 0.4016, 0.4598, 0.7078], ["C", "2i", 0.4018, 0.3613, 0.5855], ["O", "2i", 0.0079, 0.6662, 0.6378], ["O", "2i", 0.034, 0.9671, 0.6379], ["O", "2i", 0.102, 0.1332, 0.1694], ["O", "2i", 0.1845, 0.1078, 0.9143], ["O", "2i", 0.1772, 0.3287, 0.0202], ["O", "2i", 0.2498, 0.734, 0.9404], ["O", "2i", 0.3604, 0.9621, 0.6408], ["O", "2i", 0.4895, 0.7903, 0.7702], ["N", "2i", 0.0974, 0.5944, 0.3702], ["N", "2i", 0.1086, 0.5225, 0.2404], ["N", "2i", 0.1953, 0.7412, 0.2628], ["N", "2i", 0.2487, 0.865, 0.2301], ["H", "2i", 0.0397, 0.0998, 0.239], ["H", "2i", 0.0124, 0.7508, 0.6133], ["H", "2i", 0.1662, 0.8117, 0.4737], ["H", "2i", 0.1498, 0.924, 0.2682], ["H", "2i", 0.1892, 0.5911, 0.0715], ["H", "2i", 0.2714, 0.8034, 0.0287], ["H", "2i", 0.351, 0.765, 0.8866], ["H", "2i", 0.3455, 0.494, 0.9124], ["H", "2i", 0.3474, 0.1449, 0.479], ["H", "2i", 0.3926, 0.9161, 0.2818], ["H", "2i", 0.3645, 0.1695, 0.2051], ["H", "2i", 0.4459, 0.5694, 0.7189], ["H", "2i", 0.4476, 0.3912, 0.4986], ["H", "2i", 0.4299, 0.8462, 0.7211]], "relaxed_in": "r²SCAN+rVV10", "starting_structure": "a measured one from the Crystallography Open Database"}, "ground_state": {"method": "r²SCAN+rVV10", "program": "dft", "energy_above_hull_meV_per_atom": 220, "band_gap_eV": 1.78, "magnetic_order": "ferrimagnetic", "kind_of_order_is_decided_in_this_method": false}, "notes_on_the_results": {"notes": ["The valence top is in the majority spin, and the conduction bottom in the other.", "The remaining notes are on the crystal's structure and ground state.", "Its volume ends 7% smaller than in the measured structure from which it began. The calculation leaves out thermal and zero-point expansion.", "The magnetic order is undecided, since the lowest states are too close to rank with confidence."]}, "run_times": {"this_property": ["HSE06 single point with band energies (76 atoms, 12 k-points, bands at 8 k-points, spin-polarised): 78 s on 32 vCPUs (AMD EPYC)."]}}